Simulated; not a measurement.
{"formula": "Am3CmZr4O14", "space_group": "R-3m", "property": "orbital make-up of the electronic states", "method": {"name": "r²SCAN, with Löwdin's projections of the states", "program": "our DFT code", "known_error": "In our tests on 61 crystals, our DFT code and VASP agreed within 0.05 eV on a centre and 1 point on a share nine times in ten, but another choice of orbitals often changes a share by 10 to 60% of itself, and typically moves a centre by 0.1 eV, or by 0.3 for an early metal's d and 0.7 for a metal's p."}, "notes": ["Our DFT code projects the states on free atoms' orbitals, made orthogonal by Löwdin's method, and our own script averages over energy, so counts and shares are approximate.", "A shell's centre is the mean energy of the middle 80% of its filled states, over all its element's atoms, and its marks are the means around their 10% and 90% points. Its count includes its share of the bonds, so a formally empty shell has one too.", "What a shell has below the lowest energy that is counted, as in the 2s bands of N, O and F, is left out, so its count can be short.", "Energies are from the valence-band top, and states are counted down to −12 eV. A shell may have gaps between its marks, so its centre is a mean and needn't be a level. Weight in a distant band can pull a mark far out, and the centre too.", "In reality the 5f states of Am and Cm are much changed by spin–orbit coupling and by correlation, which are left out, so their figures are only a rough guide.", "The shares of the highest filled and the lowest empty state are means over any states that are degenerate with them. Those within 0.3 eV can differ, since a flatter band nearby can outweigh that state.", "The rest of the states lies in shells that aren't named, such as most elements' outer s, or in no orbital, as between the atoms. Most metals' empty p shells aren't projected on, so their neighbours' counts and shares take in part of that weight.", "The d shells of Am and Cm are wide enough to take in part of the neighbours' states, so their weight in the filled states can be too high.", "The remaining notes are on the crystal's structure and ground state.", "Nearly all the compounds of Am and Cm from which the hull is built are copies of like elements' compounds, so a missing competing phase is likelier than usual.", "A partly filled 5f shell has several states in r²SCAN, and a calculation can end in one that is up to 0.1 eV per atom above the lowest, with another gap and another ranking of the magnetic orders. In our tests against measurement, r²SCAN bound trivalent americium too weakly, by about 0.8 eV for each Am atom, and tetravalent by 0.4. So it can make americium divalent where it really isn't.", "The ground state's moments on americium are the spins alone, without the orbital moments that spin–orbit coupling brings. In trivalent americium, the usual kind, the orbital moment cancels the spin, so americium may really have no moment.", "r²SCAN puts the filled 5f levels of americium too high and the empty ones too low, so the real gap may be much wider than r²SCAN's, as it was by 1.5 to 2 eV in our tests of three dioxides.", "With spin–orbit coupling a gap in r²SCAN is usually too narrow, so it needn't be nearer the real one than the gap without.", "r²SCAN can choose the wrong magnetic order, or give one to a crystal that really has none."], "structure": {"cell": {"a": 7.537, "c": 18.492}, "sites": [["Am", "9d", 0.5, 0, 0.5], ["Cm", "3a", 0, 0, 0], ["Zr", "3b", 0, 0, 0.5], ["Zr", "9e", 0.5, 0, 0], ["O", "6c", 0, 0, 0.1255], ["O", "18h", 0.1404, 0.8596, 0.4452], ["O", "18h", 0.1405, 0.8595, 0.6947]], "relaxed_in": "r²SCAN", "starting_structure": "a guess, made by putting other elements into another crystal's structure, with its cell estimated from like compounds, by learned potentials and a fit to DFT's volumes"}, "values": {"filled_shells": {"Am 6d": {"electrons_per_atom": 1.1, "centre_eV": -4.7, "lower_mark_eV": -5.8, "upper_mark_eV": -3.0}, "Am 5f": {"electrons_per_atom": 6.3, "centre_eV": -0.87, "lower_mark_eV": -2.5, "upper_mark_eV": -0.3}, "Cm 6d": {"electrons_per_atom": 1.1, "centre_eV": -4.65, "lower_mark_eV": -5.7, "upper_mark_eV": -3.1}, "Cm 5f": {"electrons_per_atom": 7.1, "centre_eV": -2.36, "lower_mark_eV": -3.8, "upper_mark_eV": -1.7}, "Zr 4d": {"electrons_per_atom": 1.7, "centre_eV": -5.04, "lower_mark_eV": -5.9, "upper_mark_eV": -3.4}, "O 2p": {"electrons_per_atom": 4.9, "centre_eV": -4.04, "lower_mark_eV": -5.6, "upper_mark_eV": -2.6}}, "shares_within_0.3_eV_of_the_valence_band_top_percent": {"Am 5f": 83, "O 2p": 12, "Am 6d": 1, "Cm 6d": 1, "the rest": 2}, "shares_within_0.3_eV_of_the_conduction_band_bottom_percent": {"Am 5f": 84, "O 2p": 12, "Am 6d": 1, "the rest": 3}, "shares_of_the_highest_filled_state_percent": {"Am 5f": 80, "O 2p": 16, "Cm 6d": 1, "Zr 4d": 1, "the rest": 1}, "shares_of_the_lowest_empty_state_percent": {"Am 5f": 86, "O 2p": 10, "Am 6d": 1, "the rest": 3}, "other_spins_edge_below_the_valence_band_top_eV": 1.36, "other_spins_edge_above_the_conduction_band_bottom_eV": 1.01, "top_and_bottom_have_opposite_spins": false}, "ground_state": {"method": "r²SCAN", "program": "our DFT code", "energy_above_hull_meV_per_atom": 0, "magnetic_order": "ferrimagnetic"}, "run_times": {"this_property": ["Our DFT code, r²SCAN single point with density of states (22 atoms, 5×5×5 k-mesh, 9×9×9 k-mesh for the density of states, spin-polarised): 73 s on 16 vCPUs (Intel Xeon)."]}}